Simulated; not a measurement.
{"formula": "MgMn4O8", "space_group": "R-3m", "property": "effective masses", "method": {"name": "r²SCAN+U without spin–orbit coupling or phonons, as the bare bands' conductivity masses, averaged over each edge's carriers at 300 K", "program": "The DFT code and BoltzTraP2 26.3.1", "known_error": "We have no test on magnets, whose masses depend strongly on the functional and the U."}, "notes": ["A carrier's mass is the harmonic mean over directions.", "The distance to the next band is the least at one k-point, among the states within 0.1 eV of the edge.", "A density-of-states mass is that of one band with both spins which would hold as many carriers.", "The moments are held in their order, which a real crystal may have lost at 300 K. Another order, even of nearly the same energy, can halve or double a heavy mass.", "These masses can depend strongly on the U, and with the same U two codes differed by a quarter in one of our tests. Real carriers in such a crystal may hop as small polarons, which are left out.", "Coordinates of k are in the reciprocal axes of the conventional cell.", "The remaining notes are on the crystal's structure and ground state.", "In our tests on oxides of divalent Mn or Ni, the gap in r²SCAN with a U was mostly too narrow, by up to 1.8 eV.", "r²SCAN+U can choose the wrong magnetic order, or give one to a crystal that really has none."], "caution": "Some of these results are doubtful; see the notes after them.", "values": {"electron_mass_mₑ": 1.5, "electron_masses_by_direction_mₑ": {"in the ab plane": 1.3, "along c": 2.4}, "electron_density_of_states_mass_mₑ": 2.8, "effective_density_of_conduction_states_at_300_K_per_cm3": 1.2e+20, "conduction_bottom_at": "near k = (0, 0.44, 1.03)", "distance_to_the_next_conduction_band_of_its_spin_eV": 0.01, "distance_to_the_conduction_bottom_of_the_other_spin_eV": 0.52, "hole_mass_mₑ": 2.7, "hole_masses_by_direction_mₑ": {"in the ab plane": 4.5, "along c": 1.5}, "hole_density_of_states_mass_mₑ": 4.7, "effective_density_of_valence_states_at_300_K_per_cm3": 2.5e+20, "valence_top_at": "zone-boundary point k = (0, 0.5, 1)", "distance_to_the_next_valence_band_of_its_spin_eV": 0.42, "distance_to_the_valence_top_of_the_other_spin_eV": 1.58}, "structure": {"cell": {"a": 5.785, "c": 15.413}, "sites": [["Mg", "3a", 0, 0, 0], ["Mn", "3b", 0, 0, 0.5], ["Mn", "9e", 0.5, 0, 0], ["O", "6c", 0, 0, 0.2702], ["O", "18h", 0.155, 0.845, 0.6014]], "relaxed_in": "r²SCAN+U (U = 1.7 eV on Mn)", "starting_structure": "a calculated one from the Materials Project"}, "ground_state": {"method": "r²SCAN+U", "program": "dft", "energy_above_hull_meV_per_atom": 51, "magnetic_order": "ferrimagnetic"}, "notes_on_the_results": {"notes": ["The gap of these bands, 1.12 eV, is well under HSE06's, 2.17, but HSE06 can overstate the gaps of such compounds, so either may be the nearer."]}, "run_times": {"this_property": ["r²SCAN+U single point with band energies, 6 runs (13 atoms, 400 k-points, spin-polarised): from 8 s (bands at 44 k-points) to 44 s (bands at 320 k-points) on 16 vCPUs (AMD EPYC), summing to 2.3 min.", "BoltzTraP2, band interpolation and Boltzmann transport (13 atoms, 5 bands, 693 irreducible k-points): 35 s on 4 vCPUs (AMD EPYC).", "Together these used 39 vCPU-minutes."]}}